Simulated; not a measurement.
{"property": "the formation energy and dipole of a step, from a vicinal face", "crystal": "fcc Ir", "terrace": "(110)", "step": "the step along [1-12]", "vicinal_face": "(5 3 -1)", "PBEsol_sizes_ang": {"terraces' width": 4.43, "step's period": 4.7, "step's height": 1.36}, "series": ["The step along [1-12] on Ir(110), by the terraces' width", "The step along [1-12] between (110) terraces, on the (5 3 -1) faces of fcc crystals, by the crystal"], "method": "Plane-wave PAW DFT in VASP 6.6.1, in r²SCAN+rVV10, PBEsol, RPBE and LDA, with the dataset Ir (made for PBE), a cutoff of 400 eV and 0.3 eV of first-order Methfessel–Paxton smearing, from which the energies are extrapolated to none. In rVV10, b is 11.95. PBEsol relaxed the atoms, keeping their symmetry, until no force passed 0.009 eV/Å, with rough real-space projectors and 32 k-points in the whole zone. Each method's energy is a single point on that structure, stretched to the method's own bulk lattice, on 180 k-points in PBEsol and as dense a mesh in the others. Each slab's energy includes a small correction for the truncation of its Ewald sum. The runs have no spin. There is no spin–orbit, zero-point or thermal term. No reconstruction was tried, though some real faces and edges have one.", "definitions": "A vicinal face is a regular staircase of terraces and steps, each one layer high. The step's energy is the face's energy less that of its terraces, for each period or length of step, so it includes the steps' interaction at this spacing. The terraces' part is read from a straight line through the energies of relaxed flat slabs of 10 to 24 layers, whose single points have 1050 k-points, at as many Ir atoms for the area projected on the terrace. That fit, and the mean that gives the terrace's work function, weight the thicker slabs more. The dipole is the fall in the work function from the flat terrace's, times the face's area for each period of step and the vacuum's permittivity, and is positive with its positive end outward. Each slab was cut from the bulk crystal with a centre of inversion, so that its two faces are alike, and no atom is held. Lengths are in Å, and atoms are listed from the outermost in. Neighbours are those within 3.25 Å as cut. An atom's move and the mean change in its distances to them are from the slab as cut. Its d centre is the mean energy of its filled d states, relative to the Fermi level.", "known_errors": "This method missed our check against 13 measured step energies, some of which are free energies at high temperature. r²SCAN+rVV10's median error was 17% (PBEsol 11%, LDA 14%, RPBE 41%), within our mark of 20%, but only 61% of clearly different pairs came in the right order, where we asked for 80%. Its eight values on Cu, Ag, Pt and Pb were all within 20%, and two on TiN(100) within 31%. On Nb(110) it was five times the measured value, whose surface probably held oxygen. Its dipoles were 28% under the measured one on Cu(111), and 76% under on Pt(111). In PBEsol tests, steps' energies on Cu(111), Cu(100), Ru(0001), Mo(110) and Ir(111) stayed within ±1.5% in slabs 16 to 24 Å thick. Al's were up to 17% higher at 18 Å than at 24 Å with a denser k-mesh and wider smearing, and their dipoles were up to 3.5 times as large, or of the other sign. From 24 to 36 Å, four of Al's then stayed within ±3%, though their dipoles still moved by 10 to 28%. One on Ir(110) varied by ±9% from 18 to 30 Å, one on Pb(100) by ±10% from 18 to 24 Å, and one on Pb(111) by ±13% from 18 to 36 Å. On wide terraces of Cu and Ag, a k-mesh 1.7 times as dense each way moved them by 1 to 3%. Relaxing in each method moved those on Cu, Ru, Mo and TiN(100) by at most 0.5%. None of 13 steps found a lower structure when shaken in a cell twice as long.", "step_energy_meV_per_period": {"r²SCAN+rVV10": 351, "PBEsol": 347, "RPBE": 286, "LDA": 355}, "step_energy_meV_per_ang": {"r²SCAN+rVV10": 74.5, "PBEsol": 74.0, "RPBE": 60.0, "LDA": 75.8}, "changes_in_PBEsol's_energy_per_period_in_numerical_checks": {"a slab about 18 Å thick in place of 24": "-3 meV (1%)", "a k-mesh about 1.25 times as coarse each way": "+2 meV (0%)", "the two flat slabs of the nearest thicknesses in place of the line through all": "-5 meV (1%)"}, "trial_with_spin": "In r²SCAN+rVV10, on the relaxation's k-mesh and begun with 1 μB on each transition-metal atom, the thinner slab kept no moment over 0.05 μB.", "vicinal_face's_surface_energy_J_per_m2": {"r²SCAN+rVV10": 3.632, "PBEsol": 3.452, "RPBE": 2.709, "LDA": 3.611}, "vicinal_face's_work_function_eV": {"r²SCAN+rVV10": 5.14, "PBEsol": 5.15, "RPBE": 4.89, "LDA": 5.39}, "change_in_PBEsol's_dipole_on_the_thinner_slab": "+0.012 debye (18%)", "in_PBEsol": {"missing_neighbours_per_period_beyond_the_terraces'": 1.0, "estimate_from_the_terrace's_energy_and_square_roots_of_neighbour_counts_meV_per_period": 377, "fall_in_the_step's_energy_by_relaxation_meV_per_period": 25, "slab": {"face": "(5 3 -1)", "atoms": {"Ir": 35}, "thickness_in_the_terrace's_layers": 17.5, "cell_ang": [[4.697, 0.0, 0.0], [0.783, 4.632, 0.0], [0.0, 0.0, 34.0]], "upper_face's_atoms_that_lack_neighbours": ["Ir at 2.29 3.55 27.81; 6 neighbours; moved by -0.06 -0.02 -0.21; bonds -3.8%; d centre -2.83 eV", "Ir at 0.80 1.44 27.28; 8 neighbours; moved by +0.02 -0.02 -0.10; bonds -1.7%; d centre -3.11 eV", "Ir at 4.66 3.98 26.78; 10 neighbours; moved by -0.03 +0.01 +0.05; bonds -0.2%; d centre -3.35 eV", "Ir at 3.15 1.83 26.10; 11 neighbours; moved by +0.02 -0.02 +0.02; bonds -0.5%; d centre -3.67 eV"]}}, "terrace's_surface_energy_J_per_m2": {"r²SCAN+rVV10": 3.53, "PBEsol": 3.342, "RPBE": 2.619, "LDA": 3.501}, "terrace's_work_function_eV": {"r²SCAN+rVV10": 5.01, "PBEsol": 5.04, "RPBE": 4.78, "LDA": 5.28}, "bulk_lattices_ang": {"r²SCAN+rVV10": {"a": 3.848}, "PBEsol": {"a": 3.835}, "RPBE": {"a": 3.888}, "LDA": {"a": 3.826}}, "run_times": ["r²SCAN+rVV10 fit of a bulk lattice, in VASP (1 atoms): 113 s on 16 vCPUs (AMD EPYC).", "PBEsol fit of a bulk lattice, in VASP (1 atoms): 34 s on 16 vCPUs (AMD EPYC).", "RPBE fit of a bulk lattice, in VASP (1 atoms): 33 s on 16 vCPUs (AMD EPYC).", "LDA fit of a bulk lattice, in VASP (1 atoms): 56 s on 16 vCPUs (AMD EPYC).", "PBEsol relaxation of a slab, in VASP (35 atoms): 405 s on 32 vCPUs (Intel Xeon).", "r²SCAN+rVV10 single point of a slab, in VASP (35 atoms): 2,751 s on 32 vCPUs (AMD EPYC).", "PBEsol relaxation of a slab, in VASP, 16 runs (10 to 27 atoms): 429 to 4,107 s each on 16 vCPUs (AMD EPYC, Intel Xeon).", "r²SCAN+rVV10 single point of a slab, in VASP, 20 runs (10 to 27 atoms): 700 to 14,156 s each on 16 vCPUs (AMD EPYC, Intel Xeon).", "PBEsol single point of a slab, in VASP, 2 runs (35 atoms): 724 to 2,526 s each on 32 vCPUs (AMD EPYC, Intel Xeon).", "PBEsol single point of a slab, in VASP, 19 runs (10 to 27 atoms): 356 to 4,240 s each on 16 vCPUs (AMD EPYC, Intel Xeon).", "RPBE single point of a slab, in VASP (35 atoms): 1,822 s on 32 vCPUs (AMD EPYC).", "RPBE single point of a slab, in VASP, 16 runs (10 to 24 atoms): 398 to 4,263 s each on 16 vCPUs (AMD EPYC, Intel Xeon).", "LDA single point of a slab, in VASP (35 atoms): 1,552 s on 32 vCPUs (Intel Xeon).", "LDA single point of a slab, in VASP, 18 runs (10 to 24 atoms): 371 to 4,477 s each on 16 vCPUs (AMD EPYC, Intel Xeon)."]}